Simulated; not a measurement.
{"formula": "Ac2SnI2", "space_group": "R-3m", "property": "spin–orbit splittings at the band edges", "method": {"name": "r²SCAN with spin–orbit coupling", "program": "dft", "known_error": "In our tests on 11 semiconductors with no atom heavier than tellurium, r²SCAN's split-off energies were typically 5% under the measured ones (in Carrier and Wei, arXiv:cond-mat/0403409), while its gaps are usually too narrow, and its spin splittings have had only one test against measurement (Sakano et al., arXiv:1205.3005)."}, "notes": ["The bands, and so the gap, were made self-consistent with spin–orbit coupling, with no atom moved.", "The crystal has an inversion, which with time reversal keeps every level twofold, so no band's spins are split.", "Coordinates of k are in the reciprocal axes of the conventional cell.", "The remaining notes are on the crystal's structure and ground state.", "With spin–orbit coupling a gap in r²SCAN+rVV10 is usually too narrow, so it needn't be nearer the real one than the gap without."], "caution": "The crystal's structure or ground state is in some doubt; see the notes after the results.", "values": {"r²SCAN_gap_without_the_coupling_eV": 0.6, "r²SCAN_gap_with_the_coupling_eV": 0.48, "valence_top_at": "Γ", "conduction_bottom_at": "zone-boundary point k = (0, 0.5, 1)", "valence_spin_splitting_meV": 0, "valence_spin_splitting_coefficient_α_eV_Å": 0, "conduction_spin_splitting_meV": 0, "conduction_spin_splitting_coefficient_α_eV_Å": 0}, "structure": {"cell": {"a": 4.814, "c": 32.911}, "sites": [["Ac", "6c", 0, 0, 0.3891], ["Sn", "3a", 0, 0, 0], ["I", "6c", 0, 0, 0.2162]], "relaxed_in": "r²SCAN+rVV10", "starting_structure": "a calculated one from the Open Quantum Materials Database"}, "ground_state": {"method": "r²SCAN+rVV10", "program": "dft", "energy_above_hull_meV_per_atom": 0, "magnetic_order": "none"}, "notes_on_the_results": {"notes": ["Without the coupling, neither edge is a threefold level that lies clear of the other bands, so no split-off energy is given.", "The remaining notes are on the crystal's structure and ground state.", "At its size, the gap in r²SCAN+rVV10 is typically 20 to 40% too narrow, by our tests, and can be under half the real one."]}, "run_times": {"this_property": ["r²SCAN single point, 2 runs (5 atoms): 9 s (49 k-points) and 28 s (242 k-points) on 4 vCPUs (Intel Xeon).", "r²SCAN single point with band energies, 4 runs (5 atoms, 121 k-points): from 21 s (bands at 12 k-points) to 34 s (bands at 54 k-points) on 4 vCPUs (Intel Xeon), summing to 1.9 min.", "r²SCAN+SOC single point with band energies (5 atoms, 100 k-points, with a search for the band edges over many further k-points): 66 s on 16 vCPUs (AMD EPYC).", "Together these used 27 vCPU-minutes."]}}